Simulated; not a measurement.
{"property": "capture of carriers at a defect's level", "host": "4H-SiC", "formula": "SiC", "space_group": "P6_3mc", "defect": "Al on a site of Si next to an interstitial F", "symbol": "Al_Si–F_i", "level": "(-1/-2)", "lies_on": "the hexagonal site of Si", "series": ["Capture at the levels of Al_Si–F_i in 4H-SiC", "Capture at the (-1/-2) level of Al_Si in 4H-SiC, alone and with a neighbouring defect", "Capture at the (-1/-2) level of F_i in 4H-SiC, alone and with a neighbouring defect"], "method": "Every value is calculated by DFT, and not measured, in our plane-wave PAW DFT code. Each is under its method's name: the screened hybrid HSE06; DD-r²SCAN, which is r²SCAN with a share of 1/ε∞ = 0.151 of unscreened exact exchange; the middle-range hybrid HISS; or plain r²SCAN, whose gap is too narrow. The cell has 160 sites, on r²SCAN's lattice, with a shifted 2×2×2 k-mesh and smooth cutoffs centred on 510 eV (HSE06 and HISS) and 570 eV (DD-r²SCAN and r²SCAN). Each charge's start came from a search of many sites, shapes and spins in r²SCAN and HSE06, on an earlier build. HSE06 relaxed those starts. To find two states that a downhill path joins, one charge's structure is then given the other charge and relaxed. Each method relaxed both states at those spins, and followed each along the line through the minima, with closed shells kept unpolarised. Lower electronic states were searched for at both minima's structures, and not at the other points. The points take a looser SCF tolerance than the default, which moved a test's energy by under 0.2 meV. Where the carrier leaves its orbital on the defect, the difference of the two curves is extended as a straight line. Levels have Kumagai and Oba's correction (Phys. Rev. B 89, 195205), and count from that method's own band edges. The ions beyond the cell are added, as a second vibration that a point charge displaces, to the relaxation energies, Huang–Rhys factors, light, barriers and cross-sections. Cross-sections follow Alkauskas, Yan and Van de Walle (Phys. Rev. B 90, 075202), on each method's anharmonic curves. All take HSE06's electron–phonon coupling with the bands within 26 meV of the edge, uncorrected for the cell's charge, and a point charge's Sommerfeld factor at HSE06's harmonic mean mass. That analysis is by our own code. There is no spin–orbit coupling, dispersion term, vibrational entropy or narrowing of the gap by vibrations.", "lab_check": {"result": "This kind missed most of the marks that were set before it was compared with measurements. Only its levels passed. The figures are HSE06's, mostly for Si, Ge and GaN, and no gate oxide or silicon nitride was checked.", "levels": "Passed in HSE06 and DD-r²SCAN, and missed in the other two. 55 of 57 were found, and missed by 0.13 eV on average (10% of the gap), and by up to 0.67. DD-r²SCAN's missed by 0.13, HISS's by 0.18 and r²SCAN's by 0.28. Differences within a host missed by 0.14 eV, which is 90% of their mean size, though those over 0.2 eV had the right sign in 93% of pairs. The only three in oxides (Ga₂O₃ and ZnO) were all about 0.4 eV too shallow (34 to 71% of their depth). HSE06's gaps of GaN and AlN are 8% too narrow, and the other hybrids' 5 to 16% too wide. Oxides' gaps may be further off.", "relaxation_energies": "Missed. 20 were too large by 0.17 eV on average (53% of the measured mean), as an offset and not a factor, and the other hybrids' were larger still. In GaN about 0.07 eV of that comes from how the measured ones are defined. Changes within a host were good to 28%, and those over 0.1 eV had the right sign in 96% of pairs. Ten phonon energies were 37% too low, largely as they leave out the ions beyond the cell.", "light": "Missed. All 16 energies were too low, by 0.45 eV on average (17%; DD-r²SCAN's missed by 12% and HISS's by 11%) and by up to 1.3 in ZnO, though changes over 0.2 eV within a host all had the right sign. Ten widths in GaN were within 11% on average, but their order was unreliable.", "cross_sections": "Missed badly. 30 of 44 got a value. The 16 that release under three times their relaxation energy were off by a median factor of 10, and by up to 10⁵. The other 14 were off by a median factor of about 6,000, and by up to 10¹⁰ or more, nearly all too low, as were all 7 at attractive centres.", "barriers": "Missed. The cross-sections' own had a value for only 11, which missed by 0.02 eV on average, or as much as their size. Of the 16 classical barriers on the curves, 8 were under 0.1 eV, and the rest were 0.12 to 2.3 eV. So a high barrier or a small cross-section here doesn't show that the real capture is slow."}, "known_error": "A random sample, of 69 levels of 25 defects, was repeated in HSE06 in a cell about twice as large, at one k-point. In gaps over 2 eV the levels moved by 0.3% of the gap on average, the relaxation energies by 1.5% of their mean and the barriers by 5% of theirs. In narrower gaps those were 1.3%, 7% and 27%, the last mostly in a few cases. Cross-sections typically moved under twofold, but at worst by over 10⁵ (in Ge). By the later, fuller set of those repeats, about one in nine distances between the minima, and one in seven Huang–Rhys factors, moved by 10% or more. Searching 26 crossings in all coordinates changed their barriers by about 20% of their mean, and lowered 5 by over 0.1 eV. In a small cell, VASP's HSE06 repeated 172 sums of the two relaxation energies to 0.3% of their mean in the wider gaps, and to 0.5% in the narrower. In one more it ended in another electronic state, and was 55% higher. A barrier that rests on an extended curve is rough. Searching 61 defects again, with three times the random moves, found a lower state at 7 of their 183 stable charges (4%).", "definitions": "Q is the mass-weighted distance along the straight line from the higher charge's minimum (x = 0) to the lower's (x = 1). A charge's relaxation energy is its energy at the other's structure above its own minimum. Its phonon energy is from the cell's curvature along Q about that minimum, and its Huang–Rhys factor counts the phonons in its relaxation. A barrier on the curves is the least classical energy at which the two states meet, with the carrier at its band's edge. Tunnelling or a crossing off the line can make a real activation energy far lower, and a repulsive centre's field adds to it. Marcus's is (released − λ)²/4λ, for the mean relaxation energy λ, where the two are within twofold. A capture is inverted if it releases more than the final charge's relaxation energy. Light's energies are vertical ones, between the level and that band's edge. They're given where they lie in the gap and both charges keep the carrier on the defect, and don't show that it glows. A width is at half height, for a Gaussian. It takes one vibration along the line for all those in the cell, and so is narrower than they would give wherever soft and stiff ones both take part. A cross-section is for direct capture by many phonons alone, into one final structure, and is the coefficient over √(3kT/m), with the density-of-states mass. It leaves out capture through excited or hydrogen-like states, other vibrations, Auger capture and light, so a real one can be far larger. The carrier is taken to be in its band, though many oxides trap holes by themselves. A host's atom between the sites, with an empty site beside it, has sometimes just swung aside by about 1 Å, with its bonds whole. A small v is a vacancy.", "notes_with_values_in_HSE06_unless_they_name_another_method": ["Some of these results are doubtful; see the notes after them."], "band_gap_eV": {"HSE06": 3.14, "DD-r²SCAN": 3.5, "HISS": 3.68, "r²SCAN": 2.61}, "level_above_valence_band_eV": {"HSE06": 1.09, "DD-r²SCAN": 1.28, "HISS": 1.43, "r²SCAN": 0.77}, "distance_between_the_minima_u½Å": {"HSE06": 1.87, "DD-r²SCAN": 1.92, "HISS": 2.1, "r²SCAN": 1.73}, "longest_move_of_an_atom_Å": {"HSE06": 0.25, "DD-r²SCAN": 0.25, "HISS": 0.28, "r²SCAN": 0.23}, "part_of_each_relaxation_energy_from_ions_beyond_the_cell_eV": 0.09, "states": [{"charge": -1, "net_spin_μB": 1, "structure_in_HSE06": "One F lies between the sites, with 1 Al at 1.77 Å, 2 Si at 1.82 to 2.05 Å and 5 C at 2.21 to 2.34 Å. One Al lies on a 4-fold site of Si, with 1 F at 1.77 Å and 4 C at 1.94 to 2.45 Å. Those two atoms are 1.77 Å apart.", "relaxation_is_a_rough_one_from_an_extended_curve_in": "HSE06, DD-r²SCAN and r²SCAN", "relaxation_energy_eV": {"HSE06": 0.66, "DD-r²SCAN": 0.72, "HISS": 0.85, "r²SCAN": 0.59}, "phonon_energy_meV": {"HSE06": 36, "DD-r²SCAN": 37, "HISS": 37, "r²SCAN": 36}, "Huang_Rhys_factor": {"HSE06": 17.0, "DD-r²SCAN": 18.0, "HISS": 22.0, "r²SCAN": 15.0}}, {"charge": -2, "net_spin_μB": 0, "structure_in_HSE06": "One F lies between the sites, with 1 Al at 1.84 Å, 2 Si at 1.86 to 1.87 Å and 6 C at 2.28 to 2.33 Å. One Al lies on a 4-fold site of Si, with 1 F at 1.84 Å and 4 C at 1.99 to 2.04 Å. Those two atoms are 1.84 Å apart.", "relaxation_energy_eV": {"HSE06": 1.11, "DD-r²SCAN": 1.17, "HISS": 1.33, "r²SCAN": 0.99}, "phonon_energy_meV": {"HSE06": 59, "DD-r²SCAN": 59, "HISS": 59, "r²SCAN": 59}, "Huang_Rhys_factor": {"HSE06": 18.0, "DD-r²SCAN": 19.0, "HISS": 22.0, "r²SCAN": 16.0}}], "electron_capture": {"reaction": "Al_Si–F_i(-1) + e⁻ → Al_Si–F_i(-2)", "centre": "repulsive", "energy_released_eV": {"HSE06": 2.05, "DD-r²SCAN": 2.23, "HISS": 2.25, "r²SCAN": 1.83}, "Marcus's_barrier_eV": {"HSE06": 0.38, "DD-r²SCAN": 0.43, "HISS": 0.31, "r²SCAN": 0.34}, "emitted_light_eV": {"HSE06": 0.94, "DD-r²SCAN": 1.05, "HISS": 0.92, "r²SCAN": 0.84}, "its_width_at_0_K_eV": {"HSE06": 0.58, "DD-r²SCAN": 0.59, "HISS": 0.61, "r²SCAN": 0.57}, "absorbed_light_that_frees_the_carrier_eV": {"HISS": 3.1}, "direct_multiphonon_cross_section_at_300_K_cm²": {"HSE06": 1.6e-19, "DD-r²SCAN": 6.9e-20, "HISS": 2.3e-19, "r²SCAN": 2.8e-19}, "its_range_among_the_hybrids_in_decades": 0.5, "in_HSE06": {"coupling_eV_per_u½Å": 0.038, "coupling_taken_at": "Al_Si–F_i(-1)", "Sommerfeld_factor_at_300_K": 0.014, "coefficient_at_300_K_cm³_per_s": 3.1e-12, "cross_section_cm²": {"150 K": 1.2e-20, "450 K": 7.4e-19}, "its_activation_energy_near_300_K_eV": 0.1}}, "hole_capture": {"reaction": "Al_Si–F_i(-2) + h⁺ → Al_Si–F_i(-1)", "centre": "attractive", "energy_released_eV": {"HSE06": 1.09, "DD-r²SCAN": 1.28, "HISS": 1.43, "r²SCAN": 0.77}, "barrier_rests_on_an_extended_curve_in": "HSE06, DD-r²SCAN, HISS and r²SCAN", "barrier_on_the_curves_eV": {"HISS": "0.1 to 0.2, by where the extension begins", "r²SCAN": "0.0 to 0.1, by where the extension begins"}, "Marcus's_barrier_eV": {"HSE06": 0.01, "DD-r²SCAN": 0.03, "HISS": 0.03, "r²SCAN": 0.0}, "emitted_light_eV": {"HISS": 0.58}, "its_width_at_0_K_eV": {"HISS": 0.4}, "absorbed_light_that_frees_the_carrier_eV": {"HSE06": 2.2, "DD-r²SCAN": 2.45, "HISS": 2.76, "r²SCAN": 1.77}, "doubts_on_the_cross_section": "A value over 2.6e-14 cm² passes what s-wave scattering allows at 300 K, so it only shows that the capture is very fast.", "direct_multiphonon_cross_section_at_300_K_cm²": {"HSE06": 4.3e-13, "DD-r²SCAN": 1.6e-13}, "its_range_among_the_hybrids_in_decades": 0.4, "in_HSE06": {"coupling_eV_per_u½Å": 0.099, "coupling_taken_at": "Al_Si–F_i(-1)", "Sommerfeld_factor_at_300_K": 27.0, "coefficient_at_300_K_cm³_per_s": 3.9e-06, "cross_section_cm²": {"150 K": 7.3e-13, "450 K": 3.6e-13}, "its_activation_energy_near_300_K_eV": -0.01}}, "agreement_between_methods": {"the_level_lies": {"in the gap's lower half": "HSE06, DD-r²SCAN, HISS and r²SCAN"}, "the_lower_barrier_on_the_curves_is": {"neither, within 0.05 eV or both too high": "HSE06 and DD-r²SCAN"}, "the_electron's_capture_is": {"inverted": "HSE06, DD-r²SCAN, HISS and r²SCAN"}, "the_hole's_capture_is": {"inverted": "HSE06, DD-r²SCAN, HISS and r²SCAN"}, "range_of_λ_among_the_hybrids_as_percent_of_its_mean": 21}, "atoms_in_HSE06": {"orbital_that_takes_the_carrier": "By Löwdin's projections at x = 0.5 and one k-point, which can make like atoms differ, it has 49% on C4 (mostly p), 8% on Al1 (mostly p), 6% on C8 (mostly p), 6% on C7 (mostly p) and 5% on C1 (mostly p), and 7% on the half of the atoms that is furthest from the defect.", "bonds_and_near_distances_that_change_most_Å_from_-1_to_-2": ["C4–Al1 2.449 → 2.039", "Si2–F1 2.049 → 1.864", "F1–Al1 1.766 → 1.842", "C3–Al1 1.989 → 2.041", "C2–Al1 1.988 → 2.038", "C1–Al1 1.945 → 1.993"], "columns": "atom | place at x = 0, in Å from the defect's middle | move to x = 1, in Å | moments at x = 0 and 1, in μB | Bader charges likewise", "nearest_atoms": ["Al1 | -0.17 -0.84 -0.20 | 0.17 0.09 -0.08 | 0.06 0.00 | 2.39 2.40", "F1 | 0.17 0.84 0.20 | -0.16 0.13 0.13 | 0.07 0.00 | -0.97 -1.00", "Si1 | 1.56 1.92 -0.28 | -0.03 -0.06 -0.01 | 0.02 0.00 | 2.92 2.88", "C1 | 0.02 -2.63 -0.95 | -0.01 -0.01 0.01 | 0.03 0.00 | -2.91 -2.92", "C2 | -1.71 0.12 -1.00 | 0.02 -0.01 -0.01 | 0.01 0.00 | -2.89 -2.88", "C3 | -0.01 -0.85 1.78 | 0.01 0.01 -0.02 | 0.01 0.00 | -2.87 -2.85", "Si2 | -1.53 1.87 -0.30 | 0.02 -0.01 0.02 | 0.00 0.00 | 2.87 2.88", "C4 | 1.86 0.23 -1.07 | -0.16 -0.11 0.07 | 0.49 0.00 | -2.32 -2.88", "C5 | 1.61 1.92 1.65 | 0.00 0.00 0.01 | 0.00 0.00 | -2.80 -2.80", "C6 | 0.00 2.85 -0.95 | 0.00 0.01 -0.02 | 0.00 0.00 | -2.82 -2.82", "C7 | 4.66 0.12 -0.91 | 0.00 -0.01 0.00 | 0.05 0.00 | -2.83 -2.88", "C8 | 3.10 1.02 -3.45 | -0.01 0.00 0.00 | 0.05 0.00 | -2.83 -2.87"]}, "curves_in_HSE06": {"columns": "x | Q in u½Å | the cell's energy in eV above its own minimum, of Al_Si–F_i(-1) | of Al_Si–F_i(-2). Brackets mark a point that the curve leaves out, as one charge's electrons are changing their state there or before it, and a dash one that wasn't obtained.", "points": ["-2.17 | -4.06 | 2.606 | (5.754)", "-1.60 | -3.00 | 1.407 | (4.473)", "-1.05 | -1.96 | 0.599 | 3.208", "-0.50 | -0.94 | 0.137 | 1.991", "0.00 | 0.00 | 0.000 | 1.020", "0.25 | 0.47 | 0.035 | 0.619", "0.50 | 0.93 | 0.139 | 0.298", "0.75 | 1.40 | 0.307 | 0.081", "1.00 | 1.87 | (0.508) | 0.000", "1.34 | 2.50 | (0.678) | 0.183", "1.59 | 2.98 | – | 0.641", "1.84 | 3.44 | – | 1.448", "2.07 | 3.87 | – | 2.658"]}, "host_crystal": {"primitive_cell_Å": ["3.0779 0.0000 0.0000", "-1.5390 2.6655 0.0000", "0.0000 0.0000 10.0772"], "supercell_matrix": [[0, 4, 0], [2, -1, -1], [-5, -2, 0]], "nearest_image_Å": 12.3, "means_over_directions_in_r²SCAN": {"optical_permittivity": 6.64, "static_permittivity": 10.0, "mean_longitudinal_optical_phonon_meV": 121}, "masses_of_one_band_and_valley_in_HSE06": {"electron": {"density_of_states": 0.35, "harmonic_mean": 0.34}, "hole": {"density_of_states": 1.6, "harmonic_mean": 0.68}}}, "notes_on_the_results": {"notes_with_values_in_HSE06_unless_they_name_another_method": ["Al_Si–F_i(-1) is never the lowest charge (a negative U), by at least 0.55 eV: 0 and -2 are equal at 1.64 eV from the valence band's edge, though their lowest states and its own aren't all on one kind of site.", "In the search for starts this pair at -2 lay above its separated parts at every Fermi level, so there it isn't bound, and would last only while they can't move.", "In r²SCAN the range of the hole's barrier includes an extension from a point at which two orbitals seem to mix, which tends to be too high.", "In r²SCAN the curves leave out one or more points at or between the minima, from where the energy or slope breaks from their trend, so barriers beyond that are less sure."]}, "run_times": ["HSE06 relaxation and search for lower electronic states in our DFT code, 3 runs (161 atoms): 30 to 34 s each on one H100.", "HSE06 in our DFT code: both charges' relaxations, the points of both curves, and the searches for lower electronic states (161 atoms): 235 s on one H100.", "HSE06 relaxation of the perfect supercell, and band edges in the primitive cell, in our DFT code (160 atoms): 17 s on one H200.", "HSE06 electron–phonon couplings with the band edges in our DFT code (161 atoms): 175 s on one H100.", "DD-r²SCAN in our DFT code: both charges' relaxations, the points of both curves, and the searches for lower electronic states (161 atoms): 346 s on one H100.", "DD-r²SCAN relaxation of the perfect supercell, and band edges in the primitive cell, in our DFT code (160 atoms): 17 s on one H200.", "HISS in our DFT code: both charges' relaxations, the points of both curves, and the searches for lower electronic states (161 atoms): 308 s on one H100.", "HISS relaxation of the perfect supercell, and band edges in the primitive cell, in our DFT code (160 atoms): 24 s on one H200.", "r²SCAN in our DFT code: both charges' relaxations, the points of both curves, and the searches for lower electronic states (161 atoms): 1,334 s on 32 vCPUs (AMD EPYC 9755).", "r²SCAN relaxation of the perfect supercell, and band edges in the primitive cell, in our DFT code (160 atoms): 28 s on 32 vCPUs (AMD EPYC)."]}